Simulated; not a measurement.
{"formula": "ZnS", "space_group": "P6_3mc", "property": "lattice thermal conductivity", "of": {"temperature_K": 600}, "method": {"name": "the phonons' Boltzmann equation with three-phonon, four-phonon and isotope scattering, and wave-like tunnelling between branches, on forces from r²SCAN", "program": "The DFT code, phono3py 4.13 and FourPhonon 1.3, with our own scripts for the force constants", "known_error": "In our test of r²SCAN near 300 K on 7 crystals with such strongly damped phonons, it was typically a factor of 1.4 from the measured value, and mostly too low."}, "notes": ["The conductivity is a mean over directions, for the perfect lattice as it is at 0 K, whether or not that survives to this temperature.", "The force constants were fitted to the forces in 50 randomly displaced supercells, with Born charges found by perturbation theory with r²SCAN.", "The strongest bonds set the cubic forces' share, which says little of a loosely held atom.", "The carriers' medians are weighted by the heat that each mode carries, and that of the free path needn't be the product of the other two. These medians follow whichever modes still carry the heat, so more scattering can raise them.", "Branches are counted from the lowest at each wavevector.", "The phonons' mesh has 243 wavevectors, and a listed mode's share of the heat is that of all its equivalent wavevectors together. The modes nearest Γ also stand for the longer waves that the mesh misses, so their shares, and those of the lowest frequencies, depend on the mesh. The four-phonon rates are sampled at random, so the lifetime and share of a mode that is scattered mostly that way can be far off.", "Tunnelling between branches is in the conductivity, and is left out of the shares of the heat and of the medians.", "The grains' walls are taken to scatter every phonon.", "An element's sites are numbered in the order in which the structure lists them.", "Wavevectors q are in the reciprocal axes of the conventional cell.", "The remaining notes are on the crystal's structure and ground state.", "The gap in r²SCAN is typically 20 to 30% too narrow, by our tests."], "caution": "Some of these results are doubtful; see the notes after them.", "structure": {"cell": {"a": 3.81, "c": 43.577}, "sites": [["Zn", "2a", 0, 0, 0], ["Zn", "2a", 0, 0, 0.2142], ["Zn", "2b", "1/3", "2/3", 0.0714], ["Zn", "2b", "1/3", "2/3", 0.2856], ["Zn", "2b", "1/3", "2/3", 0.4286], ["Zn", "2b", "1/3", "2/3", 0.6428], ["Zn", "2b", "1/3", "2/3", 0.8571], ["S", "2a", 0, 0, 0.0535], ["S", "2a", 0, 0, 0.2677], ["S", "2b", "1/3", "2/3", 0.1249], ["S", "2b", "1/3", "2/3", 0.3391], ["S", "2b", "1/3", "2/3", 0.4821], ["S", "2b", "1/3", "2/3", 0.6963], ["S", "2b", "1/3", "2/3", 0.9107]], "relaxed_in": "r²SCAN", "starting_structure": "a calculated one from the Materials Project"}, "values": {"conductivity_W_per_m_K": 11, "conductivity_by_axis_W_per_m_K": null, "isotopically_pure_conductivity_W_per_m_K": 12, "conductivity_in_100_nm_grains_W_per_m_K": 5.7, "frequency_below_which_heat_is_carried_in_100_nm_grains_cm-1": {"50%": 68, "90%": 138}, "percent_of_heat_by_the_lowest_three_branches_in_100_nm_grains": 18, "lattice_thermal_diffusivity_mm2_per_s": 5.5, "isochoric_heat_capacity_MJ_per_m3_K": 2.06, "heat_carriers": {"median_free_path_nm": 120, "median_speed_km_per_s": 2.5, "median_lifetime_ps": 35, "percent_of_heat_capacity_that_carries_half_the_heat": 0.81}, "frequency_below_which_heat_is_carried_cm-1": {"50%": 62, "90%": 112}, "percent_of_heat_by_frequency_cm-1": {"0 to 40": 30, "40 to 60": 17, "60 to 80": 34, "80 to 100": 7, "100 to 120": 4, "120 to 140": 4, "over 140": 5}, "percent_of_heat_by_branch": {"1": 10, "2": 10, "3": 6, "4": 7, "5": 6, "6": 4, "7 to 84": 56}, "modes_that_carry_the_most_heat": [{"branch": 13, "at": "q = (1/9, 0, 1/3)", "equivalent_wavevectors": 12, "frequency_cm-1": 64, "speed_km_per_s": 5.1, "lifetime_ps": 34, "percent_of_heat": 8.1}, {"branch": 1, "at": "q = (1/9, 0, 1/3)", "equivalent_wavevectors": 12, "frequency_cm-1": 31, "speed_km_per_s": 2.6, "lifetime_ps": 84, "percent_of_heat": 5.0}, {"branch": 2, "at": "q = (1/9, 0, 1/3)", "equivalent_wavevectors": 12, "frequency_cm-1": 32, "speed_km_per_s": 2.5, "lifetime_ps": 87, "percent_of_heat": 4.8}, {"branch": 13, "at": "q = (1/9, 0, 0)", "equivalent_wavevectors": 6, "frequency_cm-1": 63, "speed_km_per_s": 5.2, "lifetime_ps": 35, "percent_of_heat": 4.6}, {"branch": 16, "at": "q = (1/9, 0, 1/3)", "equivalent_wavevectors": 12, "frequency_cm-1": 68, "speed_km_per_s": 4.9, "lifetime_ps": 34, "percent_of_heat": 3.2}, {"branch": 4, "at": "q = (1/9, 0, 1/3)", "equivalent_wavevectors": 12, "frequency_cm-1": 35, "speed_km_per_s": 2.9, "lifetime_ps": 78, "percent_of_heat": 2.5}, {"branch": 2, "at": "q = (1/9, 0, 0)", "equivalent_wavevectors": 6, "frequency_cm-1": 31, "speed_km_per_s": 2.5, "lifetime_ps": 86, "percent_of_heat": 2.5}, {"branch": 1, "at": "q = (1/9, 0, 0)", "equivalent_wavevectors": 6, "frequency_cm-1": 29, "speed_km_per_s": 2.4, "lifetime_ps": 78, "percent_of_heat": 2.2}], "heat_capacity_weighted_anharmonic_linewidth_percent_of_frequency": 4.0, "cubic_forces_at_classical_thermal_displacements_percent_of_harmonic": 28, "four_phonon_percent_of_heat_carrying_phonons_scattering": 31, "tunnelling_percent_of_conductivity": 5}, "ground_state": {"method": "r²SCAN", "program": "dft", "energy_above_hull_meV_per_atom": 0, "magnetic_order": "none"}, "notes_on_the_results": {"notes": ["The values by direction aren't settled, since the mesh of phonons is too coarse for them.", "The conductivity would be 54% higher without four-phonon scattering, and 1% lower in the relaxation-time approximation.", "Tunnelling isn't calculated again for the mean values without four-phonon scattering, with one isotope of each element and in grains, but is held at 0.55 W/(m K).", "By the fitted force constants, the lowest optical mode at Γ is 20 cm⁻¹, moving the atoms mostly perpendicular to c, with 68% of its kinetic energy on Zn (18% on Zn6 and 18% on Zn2) and 32% on S; and the lowest mode of the waves that double the cell, at A, is 10 cm⁻¹, moving the atoms mostly perpendicular to c, with 67% of its kinetic energy on Zn and 33% on S. Under 40 cm⁻¹ the fit can be off by tens of cm⁻¹, and can hide a weak instability.", "At 600 K its phonons are strongly damped. Heat then also shifts their frequencies, which is left out, and can change the value by a third or more.", "In its harmonic spectrum, by frozen waves, a mode at Γ or on the zone's boundary is too soft, beside the calculation's noise, to be sure of its frequency or that it's real."]}, "run_times": {"this_property": ["Drawing of randomly displaced supercells: 2 s on 4 vCPUs (AMD EPYC).", "r²SCAN single point, 54 runs: from 21 s (84 atoms, 9 k-points) to 97 s (140 atoms, 12 k-points) on 16 vCPUs (AMD EPYC), summing to 40 min.", "r²SCAN DFPT permittivity and Born charges with their ground state (28 atoms, 49 k-points, further k-points of its own for the field's response): 1.8 min on 16 vCPUs (AMD EPYC).", "phono3py and FourPhonon, phonon Boltzmann transport with three-phonon scattering and randomly sampled four-phonon processes, after a fit of force constants to given forces (28 atoms, 243 three-phonon q-points): 11 min on 16 vCPUs (AMD EPYC).", "Together these used 14 vCPU-hours."]}}